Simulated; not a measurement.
{"material": "Cr₃Ga on 6H-SiC(0001)", "family": "contacts to silicon carbide", "design": {"semiconductor": "6H-SiC", "face": "(0001)", "contact": "Cr3Ga"}, "name": "Cr₃Ga on 6H-SiC(0001)", "semiconductor": "6H-SiC", "semiconductor_face": "(0001)", "contact": "Cr3Ga", "contact_structure": "relaxed from COD 1524415", "contact_space_group": "Pm-3n", "spin": "none, so any magnetic order is left out", "terminating_element": null, "segregated_element": null, "method": "Periodic cells of alternating semiconductor and contact, each with two interfaces and its own orientation of the contact, which takes the strain. The learned potential PET-MAD chose each cell's endings and arrangement. Our DFT code then relaxed all but the semiconductor's middle in r²SCAN (PAW, 480 eV). A barrier joins r²SCAN's Fermi level to the bulk's HSE06 band edges through the electrostatic potential in that middle, with spin–orbit coupling in the valence edge. It is the named face's, and the interface energy is the mean of that face's and the opposite one's. The interface energy is against the bulk semiconductor and the strained contact, whose strain energy is the learned potential's, at the chemical potentials given, which are in the middle of any range that is left free, and against the pure element for any added atoms. That with no reservoir has each cell at the potentials that favour it least, of those that the two crystals allow. A relaxation has settled once its forces are under 0.12 eV/Å and the next step promises under 0.03 eV, or once they are under 0.35 eV/Å and two steps have gained under 0.03 eV.", "check_against_measurements": {"summary": "This method failed its comparison with measurements on such contacts. Against 8 published barriers of cleanly laid or reacted contacts on bare 6H-SiC, it was 0.39 eV off (root mean square), and 0.18 eV too high on average. Seven more, on oxygen-covered 3C-SiC, were 0.71 eV too low. Over all 15, the difference between two contacts was 0.51 eV off, which is worse than the 0.41 eV of predicting none, and had the right sign in only 12 of 23 pairs that differ by 0.2 eV or more. Most compounds, and interface energies, are unchecked. The calculated gaps are 0.11 to 0.14 eV under the measured ones in Hara's thesis (Kyoto University). So these values are this method's, and aren't known to be a real contact's.", "properties": {}}, "notes": ["with one cell, the barrier is that of the arrangement found, and another search could give a different one", "on this polar face the barrier is rough, as the potential's slope in the semiconductor's middle is followed in a straight line to the face", "every interface is clean and at 0 K; the search lets the outer 3 to 4 Å of each crystal mix, which for a reactive metal can take up most or all of the contact, as that may be only 11 Å thick", "the search is short and can miss the lowest arrangement, and the barriers have no image lowering or band bending", "the k-mesh is shifted to leave out the zone's centre, so states at a band's very edge aren't sampled; a negative barrier means that the Fermi level lies in the band, and its size is rough", "VASP supplied the band edges' small steps from the k-mesh to the true extrema, and the spin–orbit shift", "the search could add or remove outer atoms, so the element that meets the contact needn't be the one that usually ends this face"], "electron_barrier_eV": 1.13, "hole_barrier_eV": 1.78, "hse06_band_gap_eV": 2.91, "interface_energy_J_per_m2": 2.35, "interface_energy_with_no_reservoir_J_per_m2": 2.7, "values_are": "means over the cells", "cells_without_a_result": 0, "barrier_standard_error_eV": 0.27, "barrier_standard_error_is": "from the 0.27 eV by which such a contact's cells usually scatter", "chemical_potentials_against_the_elements_eV": {"Si": -0.36, "C": -0.36, "Cr": -0.03, "Ga": -0.1}, "cells": [{"contact_face": "(111)", "contact_strains_percent": [-4.4, -4.4], "area_angstrom2": 32.8, "formula": "C28Cr31Ga10Si32", "electron_barrier_eV": 1.13, "hole_barrier_eV": 1.78, "interface_energy_J_per_m2": 2.35, "rough_electron_barrier_at_the_opposite_face_eV": 1.69, "k_mesh": [6, 6, 1], "largest_force_eV_per_angstrom": 0.046, "relaxation_settled": true, "thickest_mixed_layer_angstrom": 0.9, "contact_atoms": 41, "contact_atoms_over_3.6_angstrom_from_the_semiconductors": 28, "structure_from_the_learned_potential": {"lattice_angstrom": [[6.153, 0.0, 0.0], [-3.077, 5.329, 0.0], [0.165, 1.789, 33.792]], "species": ["Cr", "Cr", "Cr", "Ga", "Cr", "Cr", "Cr", "Ga", "Cr", "Cr", "Cr", "Si", "Cr", "Si", "Si", "Si", "C", "C", "C", "C", "Si", "Si", "Si", "Si", "C", "C", "C", "C", "Si", "Si", "Si", "Si", "C", "C", "C", "C", "Si", "Si", "Si", "Si", "C", "C", "C", "C", "Si", "Si", "Si", "Si", "C", "C", "C", "C", "Si", "Si", "Si", "Si", "C", "C", "C", "C", "Si", "Si", "Si", "Si", "C", "C", "C", "C", "Si", "Si", "Si", "Si", "Ga", "Cr", "Cr", "Cr", "Ga", "Cr", "Cr", "Cr", "Ga", "Cr", "Cr", "Cr", "Ga", "Cr", "Cr", "Cr", "Ga", "Cr", "Cr", "Cr", "Ga", "Cr", "Cr", "Cr", "Ga", "Cr", "Cr", "Cr", "Ga"], "cartesian_positions_angstrom": [[-0.133, 2.658, -14.05], [2.159, 3.97, -14.047], [2.13, 1.335, -14.044], [-1.68, 4.43, -13.306], [-0.166, 0.859, -12.704], [3.709, 2.201, -12.688], [0.626, 4.896, -12.685], [1.374, 2.662, -12.045], [-0.89, 3.074, -11.277], [2.131, 0.488, -11.268], [2.913, 4.362, -11.239], [4.46, 0.87, -10.822], [1.089, 4.096, -9.913], [0.38, 1.592, -9.809], [2.905, 2.31, -9.774], [-1.533, 4.45, -9.555], [1.495, 4.431, -7.905], [3.089, 1.846, -7.891], [0.039, 1.716, -7.895], [-1.55, 4.441, -7.744], [3.094, 0.041, -7.272], [1.532, 2.681, -7.241], [-1.504, 2.636, -7.246], [3.018, 5.297, -7.231], [-0.015, -0.007, -5.336], [4.63, 2.653, -5.35], [3.077, 0.019, -5.357], [1.535, 2.663, -5.339], [1.527, 4.442, -4.721], [3.08, 1.781, -4.722], [-1.536, 4.443, -4.734], [0.004, 1.768, -4.716], [1.538, 4.441, -2.831], [3.077, 1.776, -2.831], [-1.538, 4.441, -2.831], [0.0, 1.776, -2.831], [0.0, 3.553, -2.204], [1.538, 0.888, -2.204], [3.077, 3.553, -2.204], [4.615, 0.888, -2.204], [0.0, 3.553, -0.317], [1.538, 0.888, -0.317], [3.077, 3.553, -0.317], [4.615, 0.888, -0.317], [0.0, 0.0, 0.314], [4.615, 2.664, 0.314], [3.077, 0.0, 0.314], [1.538, 2.664, 0.314], [0.0, 0.0, 2.206], [4.615, 2.664, 2.206], [3.077, 0.0, 2.206], [1.538, 2.664, 2.206], [0.0, 3.553, 2.831], [1.538, 0.888, 2.831], [3.077, 3.553, 2.831], [4.615, 0.888, 2.831], [0.002, 3.552, 4.72], [1.538, 0.89, 4.739], [3.079, 3.558, 4.722], [4.612, 0.89, 4.72], [1.538, 4.442, 5.342], [3.084, 1.786, 5.346], [-1.533, 4.433, 5.346], [-0.011, 1.781, 5.346], [1.535, 4.441, 7.224], [-1.524, 4.421, 7.247], [3.085, 1.802, 7.247], [-0.03, 1.775, 7.244], [1.519, 2.631, 7.868], [3.055, 0.032, 7.873], [-3.043, 5.332, 7.859], [4.612, 2.665, 7.943], [1.556, 4.438, 9.655], [0.836, 2.065, 10.208], [2.939, 0.913, 10.212], [-2.19, 5.028, 10.198], [4.628, 2.676, 10.751], [5.435, 0.395, 11.628], [0.042, 4.512, 11.626], [2.252, 3.104, 11.632], [1.55, 0.891, 12.345], [3.884, 1.39, 12.936], [-0.047, 2.663, 12.939], [3.888, 3.953, 12.937], [1.549, 4.447, 13.65], [-0.774, 4.899, 14.32], [2.317, 2.208, 14.32], [0.028, 0.902, 14.32], [4.625, 2.669, 15.007], [0.792, 3.133, 15.676], [3.063, 4.444, 15.677], [3.868, 0.428, 15.679], [1.548, 0.893, 16.356], [5.38, 1.356, 17.036], [-0.769, 3.98, 17.037], [3.112, 2.669, 17.037], [1.55, 4.444, 17.715], [-2.28, 4.915, 18.404], [3.056, 0.892, 18.401], [0.794, 2.197, 18.407], [4.621, 2.668, 19.074]]}, "structure_relaxed_in_r2scan": {"lattice_angstrom": [[6.153, 0.0, 0.0], [-3.077, 5.329, 0.0], [0.154, 1.796, 33.91]], "species": ["Cr", "Cr", "Cr", "Ga", "Cr", "Cr", "Cr", "Ga", "Cr", "Cr", "Cr", "Si", "Cr", "Si", "Si", "Si", "C", "C", "C", "C", "Si", "Si", "Si", "Si", "C", "C", "C", "C", "Si", "Si", "Si", "Si", "C", "C", "C", "C", "Si", "Si", "Si", "Si", "C", "C", "C", "C", "Si", "Si", "Si", "Si", "C", "C", "C", "C", "Si", "Si", "Si", "Si", "C", "C", "C", "C", "Si", "Si", "Si", "Si", "C", "C", "C", "C", "Si", "Si", "Si", "Si", "Ga", "Cr", "Cr", "Cr", "Ga", "Cr", "Cr", "Cr", "Ga", "Cr", "Cr", "Cr", "Ga", "Cr", "Cr", "Cr", "Ga", "Cr", "Cr", "Cr", "Ga", "Cr", "Cr", "Cr", "Ga", "Cr", "Cr", "Cr", "Ga"], "cartesian_positions_angstrom": [[-0.135, 2.67, -14.087], [2.174, 3.957, -14.088], [2.121, 1.324, -14.079], [-1.678, 4.427, -13.337], [-0.151, 0.853, -12.75], [3.718, 2.198, -12.758], [0.624, 4.9, -12.72], [1.379, 2.667, -12.073], [-0.891, 3.082, -11.297], [2.137, 0.482, -11.286], [2.908, 4.368, -11.272], [4.473, 0.896, -10.866], [1.146, 4.119, -9.929], [0.372, 1.677, -9.778], [2.879, 2.294, -9.761], [-1.54, 4.45, -9.572], [1.493, 4.429, -7.896], [3.088, 1.843, -7.889], [0.032, 1.721, -7.882], [-1.55, 4.444, -7.766], [3.09, 0.038, -7.268], [1.533, 2.683, -7.23], [-1.51, 2.645, -7.242], [3.024, 5.298, -7.231], [-0.015, -0.008, -5.336], [4.628, 2.655, -5.347], [3.075, 0.017, -5.354], [1.534, 2.662, -5.335], [1.528, 4.442, -4.718], [3.079, 1.781, -4.72], [-1.538, 4.442, -4.731], [0.002, 1.768, -4.715], [1.538, 4.441, -2.831], [3.077, 1.776, -2.831], [-1.538, 4.441, -2.831], [0.0, 1.776, -2.831], [0.0, 3.553, -2.204], [1.538, 0.888, -2.204], [3.077, 3.553, -2.204], [4.615, 0.888, -2.204], [0.0, 3.553, -0.317], [1.538, 0.888, -0.317], [3.077, 3.553, -0.317], [4.615, 0.888, -0.317], [0.0, 0.0, 0.314], [4.615, 2.664, 0.314], [3.077, 0.0, 0.314], [1.538, 2.664, 0.314], [0.0, 0.0, 2.206], [4.615, 2.664, 2.206], [3.077, 0.0, 2.206], [1.538, 2.664, 2.206], [0.0, 3.553, 2.831], [1.538, 0.888, 2.831], [3.077, 3.553, 2.831], [4.615, 0.888, 2.831], [0.005, 3.547, 4.717], [1.539, 0.888, 4.733], [3.08, 3.559, 4.717], [4.609, 0.887, 4.717], [1.539, 4.44, 5.344], [3.081, 1.788, 5.342], [-1.528, 4.431, 5.344], [-0.012, 1.772, 5.341], [1.54, 4.44, 7.229], [-1.508, 4.421, 7.236], [3.081, 1.809, 7.234], [-0.029, 1.761, 7.23], [1.514, 2.617, 7.883], [3.053, 0.044, 7.886], [-3.024, 5.331, 7.883], [4.618, 2.662, 7.919], [1.541, 4.436, 9.676], [0.867, 2.068, 10.262], [2.925, 0.884, 10.268], [-2.235, 5.061, 10.264], [4.622, 2.678, 10.73], [5.432, 0.38, 11.672], [0.04, 4.526, 11.667], [2.23, 3.111, 11.674], [1.544, 0.896, 12.382], [3.89, 1.402, 12.972], [-0.068, 2.673, 12.972], [3.883, 3.94, 12.969], [1.542, 4.447, 13.706], [-0.787, 4.914, 14.37], [2.304, 2.197, 14.37], [0.034, 0.905, 14.368], [4.62, 2.673, 15.054], [0.793, 3.139, 15.745], [3.051, 4.453, 15.743], [3.861, 0.425, 15.742], [1.542, 0.893, 16.423], [5.372, 1.362, 17.096], [-0.775, 3.975, 17.098], [3.108, 2.672, 17.09], [1.545, 4.448, 17.797], [-2.276, 4.916, 18.481], [3.047, 0.902, 18.471], [0.782, 2.195, 18.476], [4.614, 2.665, 19.148]]}}], "notes_on_the_results": {"notes": ["the search could add or remove atoms at the chemical potentials given, as if from a reservoir, and the interface energy includes what that gained; had the two crystals been their only source, with pure elements left over, the same cells would give 2.70 J/m², or less if those elements reacted in turn"]}, "run_times": ["structure search with the learned potential PET-MAD (101 atoms): 553 s on 16 vCPUs (AMD EPYC).", "r²SCAN relaxation in our DFT code (101 atoms): 141 s on 16 vCPUs (AMD EPYC).", "r²SCAN single point in our DFT code (101 atoms): 524 s on 16 vCPUs (AMD EPYC)."]}